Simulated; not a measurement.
{"formula": "Pd2B", "space_group": "Pnnm", "property": "Seebeck coefficient against doping and temperature", "of": {"carriers": "electrons"}, "method": {"name": "Boltzmann equation at a constant relaxation time, on HSE06's bands with spin–orbit coupling, as our own script fitted them to its levels and r²SCAN's", "program": "The DFT code and BoltzTraP2 26.3.1", "known_error": "In our tests on five undoped semimetals at 300 K, it had the wrong sign in two, and missed the measured coefficients by 8 to 79 μV/K, while it gave another, Fe₂VAl, a false gap of about 1 eV. In later tests with the DFT code on ScAs and WSi₂, whose bands overlap by over 1 eV, it had the right signs, and missed their small coefficients by up to 7 μV/K. Our only test on a doped crystal whose bands overlap by over 0.1 eV in r²SCAN was Cu₃SbSe₄, which is really a semiconductor, and there it missed measured coefficients by up to 370 μV/K."}, "notes": ["Each mass is that of one parabolic band with as many electrons and the same conductivity or Seebeck coefficient. Those are of the electrons alone, and count the undoped crystal's own among them. The Seebeck mass is null where no such band was found.", "The values without an axis are for grains of all orientations side by side.", "While one sign of carrier conducts, the coefficient depends on how the relaxation time changes with energy, and not on its length. The second set of values has scattering in proportion to the density of states, which in doped crystals missed measurements by more, nearly always falling short, and sometimes had the wrong sign. Among undoped semimetals it had the measured sign in CoSi, NbP, NbAs, TaAs and ScAs, but on r²SCAN's bands not in Fe₂VAl.", "Doping only moves the Fermi level in the static crystal's bands, which is crude at 10²¹ per cm³. Phonon drag and polarons are left out, and whether the crystal can be so doped or so heated isn't calculated."], "caution": "Some of these results are doubtful; see the notes after them.", "structure": {"cell": {"a": 4.701, "b": 5.147, "c": 3.145}, "sites": [["Pd", "4g", 0.2547, 0.3437, 0], ["B", "2a", 0, 0, 0]], "relaxed_in": "r²SCAN", "starting_structure": "a measured one from the Crystallography Open Database"}, "values": {"seebeck_coefficient_microvolt_per_K": null}, "ground_state": {"method": "r²SCAN", "program": "dft", "energy_above_hull_meV_per_atom": 0, "magnetic_order": "none"}, "notes_on_the_results": {"notes": ["The interpolation puts a band edge 124 meV beyond every calculated level, which is more than our check allows. So the figures are only a guide, and aren't counted as this crystal's values.", "The bands are r²SCAN's, corrected by a fit to HSE06's own levels at 85 k-points. Near the edges the fit misses a point that is left out of it by about 4 meV, on average.", "The bands have an overlap of 3.95 eV, against an overlap of 3.14 eV in r²SCAN with spin–orbit coupling. A narrow gap or an overlap can change much with the method, and these results with it.", "Within 0.3 eV of their bottom, the conduction bands have minima at the zone-boundary point k = (0.5, 0.5, 0) (one valley). Here k is in the reciprocal axes of the conventional cell. Valleys with a barrier of under 15 meV between them count as one.", "BoltzTraP2 interpolated the bands from 599 k-points that symmetry leaves distinct, and misses further points in and around the overlap by about 10 meV.", "If the real crystal has a gap, even HSE06 may leave it too narrow or closed, since the structure was relaxed without one, which can move the bonds that set it.", "The undoped crystal's own electrons and holes change the coefficient by 10 μV/K or more up to 10²¹ per cm³ at 300 K, up to 10²¹ at 600 K and up to 10²¹ at 900 K, and the second set's often at heavier doping and lower temperature too. Those values, of which some even have their sign reversed, hang on the overlap, and on giving electrons and holes the same relaxation time.", "The undoped values hang on the overlap, and the coefficient above all on the assumption that electrons and holes have the same relaxation time. At 300, 600 and 900 K the two sets disagree even in its sign, so the bands alone don't settle it.", "No doping that was calculated gives the coefficient the carriers' own sign, so they have no power factor."]}, "run_times": {"this_property": ["r²SCAN+SOC single point with band energies, 8 runs (6 atoms, 700 k-points): from 8 s (bands at 10 k-points) to 17 s (bands at 142 k-points) on 16 vCPUs (AMD EPYC), summing to 1.8 min.", "Gaussian-process model of a hybrid's correction to the bands, 4 runs: 1 s each on 4 vCPUs (Intel Xeon), summing to 4 s.", "HSE06+SOC single point with band energies, 3 runs (6 atoms, 64 k-points, light settings): from 3.1 min (bands at 19 k-points) to 4.2 min (bands at 24 k-points) on 16 vCPUs (AMD EPYC), summing to 11 min.", "BoltzTraP2, band interpolation and Boltzmann transport (6 atoms, 16 bands, 599 irreducible k-points): 15 s on 4 vCPUs (Intel Xeon).", "BoltzTraP2, band interpolation and search for valleys (6 atoms, 16 bands, 599 irreducible k-points): 6 s on 4 vCPUs (Intel Xeon).", "Together these used 3.4 vCPU-hours."]}}